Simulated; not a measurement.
{"material": "amorphous In₈₁Sn₁₁Zn₈ oxide", "nominal_atomic_percent": {"In": 32.21, "O": 60.24, "Sn": 4.37, "Zn": 3.18}, "how_its_cells_were_made": "The learned potential PET-MAD-S 1.6 cooled 6 melts of about 99 atoms (starting temperature 3200 to 3400 K) at 70 to 640 K/ps, with its pressure corrected to DFT's, to 45% of their starting temperature, and then to 300 K in a few ps. VASP, in r²SCAN+rVV10 without spin, then relaxed each glass's atoms and volume at 0 K. Springs kept the hot anions from pairing. So fast a quench leaves more disorder than a real glass has, and the composition may really crystallise or unmix.", "cell": "Number 4 of 6. One cell's values scatter about the glass's.", "atoms_in_the_cell": {"In": 32, "O": 60, "Sn": 4, "Zn": 4}, "structure": {"method": "A learned potential's quench, last relaxed in r²SCAN+rVV10 by our DFT code.", "cubic_cell_side_angstrom": 11.047, "positions_angstrom": {"In": [[0.87, 0.17, 10.54], [2.97, 5.73, 1.82], [2.12, 6.5, 4.7], [6.38, 1.57, 5.21], [5.28, 6.59, 10.14], [9.95, 4.87, 8.96], [8.83, 1.79, 10.96], [2.76, 1.41, 7.32], [3.76, 2.96, 3.2], [6.29, 0.89, 8.35], [4.54, 8.39, 2.65], [0.87, 3.01, 4.22], [11.04, 10.74, 5.42], [4.46, 10.05, 5.59], [9.88, 8.26, 10.16], [7.89, 6.97, 1.71], [10.8, 4.76, 0.94], [3.95, 1.18, 0.25], [6.53, 0.36, 2.18], [9.0, 2.26, 3.15], [5.95, 5.76, 4.0], [4.73, 7.04, 6.63], [9.56, 10.34, 1.83], [11.04, 7.98, 2.72], [9.3, 2.57, 6.34], [2.09, 10.78, 2.74], [1.55, 6.37, 9.12], [9.5, 5.36, 4.09], [3.98, 4.02, 6.45], [6.53, 9.67, 10.64], [6.18, 3.91, 1.14], [7.59, 9.15, 4.54]], "O": [[4.96, 8.6, 9.75], [7.33, 10.01, 8.59], [9.95, 6.29, 2.07], [8.3, 1.43, 9.05], [2.8, 5.79, 6.59], [7.59, 2.45, 1.52], [5.48, 0.51, 10.15], [2.14, 1.97, 10.62], [2.27, 4.58, 3.63], [10.53, 0.97, 0.87], [6.18, 6.59, 8.17], [10.42, 3.74, 2.78], [4.77, 2.8, 4.96], [3.49, 5.64, 9.48], [6.06, 10.76, 4.3], [4.19, 6.98, 4.43], [10.76, 6.32, 10.3], [3.83, 2.97, 8.27], [0.09, 6.17, 7.52], [2.11, 1.75, 3.07], [3.46, 9.72, 3.79], [2.2, 0.05, 8.85], [3.55, 8.69, 6.92], [7.7, 1.0, 6.69], [4.83, 0.71, 6.82], [9.01, 7.69, 8.24], [9.6, 3.73, 10.67], [6.69, 5.7, 0.3], [6.17, 8.61, 6.07], [10.9, 9.05, 0.82], [1.12, 4.21, 8.84], [7.66, 5.19, 2.98], [4.78, 4.71, 2.52], [4.49, 3.34, 11.05], [10.49, 0.96, 7.15], [8.94, 8.6, 3.0], [10.41, 10.15, 9.3], [5.71, 5.19, 6.0], [7.88, 2.99, 4.77], [2.07, 2.99, 6.08], [2.12, 10.89, 6.1], [4.01, 7.28, 0.9], [10.46, 1.54, 4.57], [7.93, 10.94, 0.58], [6.46, 7.7, 3.18], [4.91, 1.66, 2.07], [0.29, 10.03, 3.43], [8.58, 4.1, 7.66], [10.6, 4.14, 5.54], [9.14, 9.56, 6.05], [8.35, 0.29, 3.27], [1.97, 7.33, 2.75], [8.47, 6.54, 5.63], [7.99, 8.15, 0.0], [0.51, 8.87, 6.57], [2.57, 10.49, 0.69], [5.39, 9.85, 1.39], [1.8, 4.72, 0.49], [1.88, 8.38, 9.43], [11.04, 6.92, 4.7]], "Sn": [[2.83, 3.74, 9.95], [9.06, 10.88, 7.96], [1.96, 9.48, 7.73], [10.03, 7.56, 6.49]], "Zn": [[1.01, 4.5, 6.85], [7.15, 8.26, 7.81], [7.41, 5.46, 7.01], [3.34, 8.89, 10.79]]}}, "density": {"method": "The volume that VASP's r²SCAN+rVV10 gave after the learned potential's quench.", "known_error": "It was 4% from the measured density (root mean square) in 45 oxide glasses and dense films.", "g_per_cm3": 6.62}, "thermal_conductivity": {"method": "Calculated by the harmonic theory of Allen and Feldman, in r²SCAN+rVV10 without spin, by our plane-wave PAW DFT code. That relaxed the cell's atoms again at its volume, to 0.003 eV/Å, and found its force constants by perturbation theory, at 500 eV and Γ. They were interpolated to 4×4×4 wavevectors, with the long-ranged forces of the Born charges. A mode's diffusivity sums its couplings to the others by the heat flux, and we gave that sum's delta function a Gaussian's standard deviation of 0.99 meV, which is four spacings of the lower half of the modes. The modes have Bose–Einstein statistics, and the structure is frozen at every temperature. Anharmonicity, the long free paths of sound waves, any electrons' heat and a film's interfaces are left out.", "known_error": "It usually reads low, and it failed its check on films. For about 55 bulk oxide glasses at room temperature, it gave a median 0.8 of the measured value, and 0.65 to 1.1 for eight in ten. About a quarter of those were measured as diffusivities, which we multiplied by our own heat capacities. For 19 oxide and nitride films the median was 0.8 too, but that range was 0.5 to 1.6, and it predicted the changes between one laboratory's films no better than assuming none. In–Zn and In–Ga–Zn oxides read 0.45 to 0.75, and no oxide of Hf or Zr could be checked. Other temperatures are nearly unchecked, and the cold values can be much lower still, as Si₃N₄'s was at 100 K.", "at_300_k_w_per_m_k": 0.783, "along_x_y_and_z_at_300_k_w_per_m_k": [0.782, 0.823, 0.746], "by_temperature_w_per_m_k": {"100 K": 0.448, "150 K": 0.583, "200 K": 0.676, "250 K": 0.74, "300 K": 0.783, "400 K": 0.835, "500 K": 0.863, "600 K": 0.879}}, "dielectric_response": {"method": "Perturbation theory in r²SCAN+rVV10 by our DFT code, on a shifted 2×2×2 mesh, with the ions' part from the harmonic modes at Γ. One soft mode can dominate that part in a cell.", "known_error": "These weren't themselves checked against measurements. In 356 oxide cells both constants were a median 2% above those of a method in VASP, whose static constant erred by about 25% against measured oxides. That one was 1.6 to 1.8 times too high for five of nine films with much La or Zr, and only 0.4 to 0.6 of the four highest measured constants, those of Nb₂O₅, SrTa₂O₆, LaLuO₃ and a bismuth borate.", "electronic_dielectric_constant": 4.43, "static_dielectric_constant": 14.5, "mean_born_charges_e": {"In": 3.22, "O": -2.13, "Sn": 3.99, "Zn": 2.18}}, "notes_on_the_results": {"remarks": ["3 of the 6 melts showed Bragg peaks at first, and ended amorphous only when cooled again, faster."]}, "run_times": ["r²SCAN+rVV10 relaxation, perturbation theory with a field and Allen–Feldman sums in our DFT code (100 atoms): 755 s on 16 vCPUs (AMD EPYC)."]}